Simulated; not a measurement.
{"formula": "AlSCl", "space_group": "Pca2_1", "property": "refractive index and optical absorption", "method": {"name": "r²SCAN+rVV10 by independent particles, moved to HSE06's gap, without excitons, local fields, phonons or spin–orbit coupling", "program": "dft", "known_error": "In our tests on 54 crystals with direct gaps over 1.2 eV, it missed the refractive index measured below the gap by 3% on average, while Abbe numbers were about a quarter too high, and absorption near the edge was often only half the measured."}, "notes": ["Local fields would lower the index and the absorption most for light polarised perpendicular to its layers. In our tests on four layered semiconductors, that index less the one within the layers was 0.2 to 0.6 too high, so a large birefringence may be half the real one, and a small one many times too small or of the wrong sign.", "Coordinates of k are in the reciprocal axes of the conventional cell.", "The remaining notes are on the crystal's structure and ground state.", "The gap in r²SCAN+rVV10 is typically 20 to 30% too narrow, by our tests."], "caution": "The crystal's structure or ground state is in some doubt; see the notes after the results.", "structure": {"cell": {"a": 6.345, "b": 7.492, "c": 5.981}, "sites": [["Al", "4a", 0.0763, 0.133, 0], ["S", "4a", 0.0816, 0.1247, 0.3828], ["Cl", "4a", 0.068, 0.6336, 0.3875]], "relaxed_in": "r²SCAN+rVV10", "starting_structure": "a calculated one, made by putting other elements into a structure from the Materials Project or the Crystallography Open Database and relaxing it with the learned potential PET-OMat"}, "values": {"refractive_index_at_long_wavelengths": 1.91, "electronic_permittivity": 3.65, "refractive_index_at_589_nm": 1.95, "refractive_index_at_589_nm_by_polarisation": {"along a": 1.95, "along b": 1.92, "along c": 1.98}, "birefringence_at_long_wavelengths": 0.051, "birefringence_at_589_nm": 0.059, "abbe_number": 32, "onset_of_direct_absorption_at_1_per_μm_eV": 5.8, "onset_above_band_gap_eV": 0.15, "onset_of_direct_absorption_at_10_per_μm_eV": 5.95, "direct_absorption_at_589_nm_per_μm": 0, "efficiency_of_an_ideal_solar_cell_0.5_μm_thick_by_direct_absorption_percent": 0.0}, "ground_state": {"method": "r²SCAN+rVV10", "program": "dft", "energy_above_hull_meV_per_atom": 12, "magnetic_order": "none"}, "notes_on_the_results": {"notes": ["Every transition is moved up by 0.70 eV, which makes the least direct gap 5.75 eV, as in HSE06. The band gap in HSE06 is 5.65 eV, and without phonons nothing is absorbed between the two.", "The transition across r²SCAN+rVV10's least direct gap, at a point near k = (0, 0, 0.4), is weak: its Kane energy 2|p|²/m is 0.12 eV, as a mean over polarisations (0.07 along a, 0.30 along b and 0.00 along c). That is summed over the 3 transitions within about 0.03 eV of the lowest. The first transition at that point whose mean Kane energy is 1 eV or more lies 0.80 eV higher.", "Some polarisation reaches 1 per μm at 5.77 eV, and at 5.86 eV all of them do, a spread of 0.09 eV. By axis, it is first reached at 5.86 eV along a, 5.77 eV along b and 5.86 eV along c.", "Up to 13 eV, the mean ε₂, smoothed by 0.1 eV, has a peak of 7.3 at 8.6 eV.", "The onsets share the error of HSE06's gap. In our tests on crystals other than halides to which it gave 4 to 6 eV, HSE06 missed 14 measured band gaps by 0.4 eV on average, nearly always too narrow, and 28 edges of absorption by as much, either way.", "The remaining notes are on the crystal's structure and ground state.", "The crystal's relaxation moved far from the starting structure."]}, "run_times": {"this_property": ["HSE06 single point with band energies (12 atoms, 24 k-points, bands at 8 k-points): 24 s on 16 vCPUs (Intel Xeon).", "r²SCAN+rVV10 single point with independent-particle optics (12 atoms, 72 k-points, 36-point k-mesh for the optics, 85 bands, k·p interpolation between the k-points): 54 s on 4 vCPUs (Intel Xeon).", "r²SCAN+rVV10 single point with independent-particle optics (12 atoms, 72 k-points, 1 k-point for the optics, 31 empty bands): 42 s on 4 vCPUs (Intel Xeon).", "Together these used 13 vCPU-minutes."]}}